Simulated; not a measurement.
{"formula": "Sc5As4Te", "space_group": "Immm", "property": "vacancy", "of": {"defect": "Sc vacancy", "site": ["Sc", "2a", 0, 0, 0], "charge": 0}, "method": {"name": "r²SCAN supercell, relaxed in a fixed cell", "program": "dft", "known_error": "In 25 pure metals the vacancy's energy was 0.3 eV from the measured one on average and up to 1.1 eV off; no alloy or metallic compound was checked, and of magnetic compounds only two oxides, whose O vacancies were 0.3 and 0.9 eV too high."}, "notes": ["It is in a supercell of 50 atoms that repeats every 9.6 Å.", "In the compound the chemical potential of Sc is at most its element's, and wherever it is lower, the vacancy costs less by as much.", "An element's sites are numbered in the order in which the structure lists them.", "The values leave out spin–orbit coupling."], "values": {"formation_energy_with_its_atom_put_in_its_element_eV": 2.94, "the_same_with_no_atom_moved_eV": 3.31, "element_as": "hcp Sc (space group P6_3/mmc, ferromagnetic in r²SCAN, unlike the real metal; the moments lower that metal by about 40 meV per Sc atom)", "change_of_net_moment_muB": 0.0}, "structure": {"cell": {"a": 3.915, "b": 5.574, "c": 19.673}, "sites": [["Sc", "2a", 0, 0, 0], ["Sc", "4i", 0, 0, 0.1982], ["Sc", "4i", 0, 0, 0.3873], ["As", "4j", 0.5, 0, 0.0997], ["As", "4j", 0.5, 0, 0.2963], ["Te", "2d", 0.5, 0, 0.5]], "relaxed_in": "r²SCAN", "starting_structure": "a calculated one from the Alexandria database"}, "ground_state": {"method": "r²SCAN", "program": "dft", "energy_above_hull_meV_per_atom": 31, "magnetic_order": "none"}, "notes_on_the_results": {"notes": ["Of the sites that DFT relaxed, the cheapest is Sc1. The energy with no atom moved is rough, since it adds the gain by relaxing as found on the relaxation's coarser k-points.", "Relaxing moves the nearest atoms: 4 As by 0.07 Å outwards; 2 Te by 0.22 Å inwards.", "The final run's finer k-points raised the vacancy's energy by 0.24 eV, which is included. A learned potential (PET-OMat) gave DFT its first guesses, and found no other low minimum by pushing the atoms around this vacancy. Also relaxed: Sc3, 0.14 eV higher (its largest move is As's 0.09 Å). A further site was relaxed only with that potential, which puts Sc2 higher, though it can misrank them."]}, "run_times": {"this_property": ["The learned potential PET-OMat, relaxations of a supercell with a vacancy (49 atoms, 3 defect positions): 30 s on 16 vCPUs (AMD EPYC).", "r²SCAN relaxation in a fixed cell, 3 runs (18 k-points): from 28 s (50 atoms, 4 steps) to 64 s (49 atoms, 5 steps) on 16 vCPUs (AMD EPYC), summing to 2.0 min.", "r²SCAN single point, 6 runs (49 atoms): from 46 s (18 k-points, spin-polarised) to 4.7 min (144 k-points) on 16 vCPUs (AMD EPYC), summing to 11 min.", "r²SCAN single point, 4 runs: from 53 s (10 atoms, 90 k-points) to 2.6 min (49 atoms, 18 k-points) on 4 vCPUs (Intel Xeon), summing to 6.3 min.", "Together these used 4.1 vCPU-hours.", "Its runs, timed or not, include those on the perfect crystal, but not any shared ones behind its element's energy."]}}